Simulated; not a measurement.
{"formula": "Rb2TlPaF8", "space_group": "I-4m2", "property": "effective masses", "method": {"name": "r²SCAN without spin–orbit coupling or phonons, as the bare bands' conductivity masses, averaged over each edge's carriers at 300 K", "program": "The DFT code and BoltzTraP2 26.3.1"}, "notes": ["A carrier's mass is the harmonic mean over directions.", "The distance to the next band is the least at one k-point, among the states within 0.1 eV of the edge.", "Values are capped at 50 mₑ. A heavier mass is only rough, and the interpolation's noise can make it far too light.", "In reality an actinide's 5f bands are much changed by spin–orbit coupling and by correlation, which are left out, so the figures for any edge that is made of them are only a rough guide.", "Coordinates of k are in the reciprocal axes of the conventional cell.", "The remaining notes are on the crystal's structure and ground state.", "Few compounds of Pa have been made, so a missing competing phase is likelier than usual.", "Where empty 5f levels set the gap, that in r²SCAN can be far narrower than a hybrid functional's, and we haven't tested it against measurement.", "With spin–orbit coupling a gap in r²SCAN is usually too narrow, so it needn't be nearer the real one than the gap without."], "caution": "Some of these results are doubtful; see the notes after them.", "structure": {"cell": {"a": 6.173, "c": 12.199}, "sites": [["Rb", "2a", 0, 0, 0], ["Rb", "2c", 0, 0.5, 0.25], ["Tl", "2b", 0, 0, 0.5], ["Pa", "2d", 0, 0.5, 0.75], ["F", "16j", 0.2073, 0.2927, 0.855]], "relaxed_in": "r²SCAN", "starting_structure": "a calculated one from the Alexandria database"}, "values": {"electron_mass_mₑ": "over 50", "electron_masses_by_direction_mₑ": {"in the ab plane": "over 50", "along c": "over 50"}, "electron_density_of_states_mass_mₑ": 49, "effective_density_of_conduction_states_at_300_K_per_cm3": 8.7e+21, "conduction_bottom_at": "zone-boundary point k = (0, 0, 1)", "distance_to_the_next_conduction_band_eV": 0.0, "hole_mass_mₑ": 4.2, "hole_masses_by_direction_mₑ": {"in the ab plane": 2.8, "along c": "over 50"}, "hole_density_of_states_mass_mₑ": 6.8, "effective_density_of_valence_states_at_300_K_per_cm3": 4.4e+20, "valence_top_at": "zone-boundary point k = (0.5, 0.5, 0.5)", "distance_to_the_next_valence_band_eV": 1.22}, "ground_state": {"method": "r²SCAN", "program": "dft", "energy_above_hull_meV_per_atom": 5, "magnetic_order": "none"}, "notes_on_the_results": {"notes": ["Electrons, whose edge lies at the zone-boundary point k = (0, 0, 1): 220 mₑ in the ab plane and 190 along c, with a harmonic mean of 210. Their density-of-states mass, with all bands and valleys, is 49.5 mₑ. At the edge's own wavevector, the next band lies 0.03 eV higher. Among the states within 0.1 eV of the edge, that vertical distance falls to zero.", "Holes, whose edge lies at the zone-boundary point k = (0.5, 0.5, 0.5): 2.82 mₑ in the ab plane and 140 along c, with a harmonic mean of 4.19. Their density-of-states mass, with all bands and valleys, is 6.78 mₑ. At the edge's own wavevector, the next band lies 1.32 eV lower. Among the states within 0.1 eV of the edge, that vertical distance falls to about 1.22 eV."], "on_the_method": {"known_error": "We have no test on bands as narrow as its electrons' and holes', whose masses depend strongly on the functional, and whose real carriers often hop as small polarons."}}, "run_times": {"this_property": ["r²SCAN single point with band energies (12 atoms, 36 k-points, bands at 30 k-points): 20 s on 4 vCPUs (Intel Xeon).", "r²SCAN single point with band energies, 3 runs (12 atoms, 36 k-points): from 10 s (bands at 141 k-points) to 22 s (bands at 320 k-points) on 16 vCPUs (Intel Xeon), summing to 53 s.", "BoltzTraP2, band interpolation and Boltzmann transport (12 atoms, 7 bands, 131 irreducible k-points): 4 s on 4 vCPUs (AMD EPYC).", "Together these used 16 vCPU-minutes."]}}